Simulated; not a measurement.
{"formula": "C15H12ClF2N3O3", "space_group": "P-1", "property": "effective masses", "method": {"name": "r²SCAN+rVV10 without spin–orbit coupling or phonons, as the bare bands' conductivity masses, averaged over each edge's carriers at 300 K", "program": "The DFT code and BoltzTraP2 26.3.1"}, "notes": ["A carrier's mass is the harmonic mean over directions.", "The distance to the next band is the least at one k-point, among the states within 0.1 eV of the edge.", "A density-of-states mass gives the effective density of states at 300 K, and can lie under the conductivity mass where a band isn't parabolic.", "Values are capped at 50 mₑ. A heavier mass is only rough, and the interpolation's noise can make it far too light.", "Coordinates of k are in the reciprocal axes of the conventional cell."], "caution": "The crystal's structure or ground state is in some doubt; see the notes after the results.", "values": {"electron_mass_mₑ": 8.7, "electron_masses_by_direction_mₑ": {"at 5° from b": 3.5, "at 10° from the normal to the ab plane": 25, "at 8° from the normal to the bc plane": "over 50"}, "electron_density_of_states_mass_mₑ": 8.3, "effective_density_of_conduction_states_at_300_K_per_cm3": 6e+20, "conduction_bottom_at": "zone-boundary point k = (0, 0.5, −0.5)", "distance_to_the_next_conduction_band_eV": 0.07, "hole_mass_mₑ": 18, "hole_masses_by_direction_mₑ": {"along [110]": 6.5, "at 6° from [1−10]": "over 50", "at 4° from the normal to the ab plane": "over 50"}, "hole_density_of_states_mass_mₑ": 12, "effective_density_of_valence_states_at_300_K_per_cm3": 1.1e+21, "valence_top_at": "zone-boundary point k = (0, 0, 0.5)", "distance_to_the_next_valence_band_eV": 0.26}, "structure": {"cell": {"a": 8.503, "b": 9.258, "c": 9.911, "alpha": 115.69, "beta": 101.83, "gamma": 97.21}, "sites": [["C", "2i", 0.0259, 0.2781, 0.0028], ["C", "2i", 0.0994, 0.9689, 0.245], ["C", "2i", 0.1046, 0.2521, 0.7687], ["C", "2i", 0.1758, 0.5068, 0.2603], ["C", "2i", 0.2046, 0.4234, 0.8616], ["C", "2i", 0.2305, 0.503, 0.0261], ["C", "2i", 0.2384, 0.455, 0.6263], ["C", "2i", 0.2875, 0.5079, 0.8002], ["C", "2i", 0.3453, 0.0535, 0.8763], ["C", "2i", 0.3427, 0.913, 0.5638], ["C", "2i", 0.3533, 0.1264, 0.0356], ["C", "2i", 0.4147, 0.6537, 0.9027], ["C", "2i", 0.4285, 0.7199, 0.0662], ["C", "2i", 0.4527, 0.1276, 0.8249], ["C", "2i", 0.4712, 0.2671, 0.1449], ["H", "2i", 0.0584, 0.0461, 0.1939], ["H", "2i", 0.0937, 0.0194, 0.3646], ["H", "2i", 0.0968, 0.4286, 0.2877], ["H", "2i", 0.1516, 0.6293, 0.3046], ["H", "2i", 0.2255, 0.9613, 0.241], ["H", "2i", 0.2146, 0.9228, 0.5555], ["H", "2i", 0.2534, 0.9394, 0.7954], ["H", "2i", 0.2639, 0.0667, 0.0706], ["H", "2i", 0.3059, 0.5199, 0.3127], ["H", "2i", 0.3656, 0.8177, 0.5967], ["H", "2i", 0.3684, 0.8844, 0.4531], ["H", "2i", 0.4733, 0.3191, 0.2661], ["O", "2i", 0.0551, 0.7849, 0.9394], ["O", "2i", 0.1072, 0.1598, 0.6372], ["O", "2i", 0.4557, 0.0677, 0.6758], ["N", "2i", 0.0094, 0.1976, 0.8437], ["N", "2i", 0.1401, 0.4287, 0.0904], ["N", "2i", 0.3331, 0.6475, 0.1235], ["Cl", "2i", 0.3651, 0.3302, 0.5282], ["F", "2i", 0.0789, 0.3763, 0.5524], ["F", "2i", 0.256, 0.5904, 0.6047]], "relaxed_in": "r²SCAN+rVV10", "starting_structure": "a measured one from the Crystallography Open Database"}, "ground_state": {"method": "r²SCAN+rVV10", "program": "dft", "energy_above_hull_meV_per_atom": 287, "magnetic_order": "none"}, "notes_on_the_results": {"notes": ["Electrons, whose edge lies at the zone-boundary point k = (0, 0.5, −0.5): 3.48 mₑ at 5° from b, 25.4 at 10° from the normal to the ab plane and 54 at 8° from the normal to the bc plane, with a harmonic mean of 8.70. Their density-of-states mass, with all bands and valleys, is 8.33 mₑ. At the edge's own wavevector, the next band lies 0.31 eV higher. Among the states within 0.1 eV of the edge, that vertical distance falls to about 0.07 eV.", "Holes, whose edge lies at the zone-boundary point k = (0, 0, 0.5): 6.53 mₑ along [110], 160 at 6° from [1−10] and 200 at 4° from the normal to the ab plane, with a harmonic mean of 18.2. Their density-of-states mass, with all bands and valleys, is 12.3 mₑ. At the edge's own wavevector, the next band lies 0.48 eV lower. Among the states within 0.1 eV of the edge, that vertical distance falls to about 0.26 eV.", "The remaining notes are on the crystal's structure and ground state.", "In our tests on crystals of molecules, so narrow a gap in r²SCAN+rVV10 was typically 25 to 40% narrower than HSE06's, which may itself be too narrow."], "on_the_method": {"known_error": "We have no test on crystals of molecules or on bands as narrow as its electrons' and holes', whose masses depend strongly on the functional, and whose real carriers often hop as small polarons."}}, "run_times": {"this_property": ["r²SCAN+rVV10 single point with band energies, 5 runs (72 atoms, 18 k-points): from 12 s (bands at 2 k-points) to 96 s (bands at 320 k-points) on 16 vCPUs (Intel Xeon), summing to 5.1 min.", "BoltzTraP2, band interpolation and Boltzmann transport (72 atoms, 4 bands, 316 irreducible k-points): 3 s on 4 vCPUs (AMD EPYC).", "Together these used 82 vCPU-minutes."]}}